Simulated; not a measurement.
{"formula": "Mn2RhTe6", "space_group": "P-31m", "property": "altermagnetism and spin splitting", "method": {"name": "r²SCAN+rVV10", "program": "dft", "known_error": "Its classing of a given order agreed with a second analysis for all 137 antiferromagnets in our tests, so it is as sure as the calculated order and structure."}, "notes": ["These values belong to the calculated collinear order, which may well not be the real one, and another order would have others.", "The values leave out spin–orbit coupling.", "The remaining notes are on the crystal's structure and ground state.", "r²SCAN+rVV10 can give a metal moments that are too large, or that the real one lacks, and can choose the wrong order."], "values": {"is_altermagnet": false, "largest_spin_moment_within_a_sphere_μB": 3.6}, "structure": {"cell": {"a": 6.844, "c": 5.699}, "sites": [["Mn", "2c", "1/3", "2/3", 0], ["Rh", "1a", 0, 0, 0], ["Te", "6k", 0.3286, 0, 0.2497]], "relaxed_in": "r²SCAN+rVV10", "starting_structure": "a calculated one from the Alexandria database"}, "ground_state": {"method": "r²SCAN+rVV10", "program": "dft", "energy_above_hull_meV_per_atom": 26, "magnetic_order": "antiferromagnetic"}, "notes_on_the_results": {"notes": ["In the calculated order, spins are parallel out to 3.95 Å, and opposed in all of the Mn–Mn pairs at 5.70 Å and in none at 6.84 Å. The real crystal's pattern can be another.", "It isn't an altermagnet, since a translation takes one spin's atoms to the other's, which makes the two spins' bands the same at every k-point. None of the orders that were searched is one."]}}